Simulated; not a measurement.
{"formula": "Ba2PtSe", "space_group": "R-3m", "property": "refractive index and optical absorption", "method": {"name": "r²SCAN+rVV10 by independent particles, moved to HSE06's gap, without excitons, local fields, phonons or spin–orbit coupling", "program": "dft", "known_error": "In our tests on 54 crystals with direct gaps over 1.2 eV, it missed the refractive index measured below the gap by 3% on average, while Abbe numbers were about a quarter too high, and absorption near the edge was often only half the measured."}, "notes": ["The onsets share the error of HSE06's gap. In our tests on nine compounds of Pd, Pt or Ir without moments, none an oxide, fluoride or chloride, HSE06 missed the measured gap by 0.3 eV on average, either way.", "Coordinates of k are in the reciprocal axes of the conventional cell.", "The remaining notes are on the crystal's structure and ground state.", "The gap in r²SCAN+rVV10 is typically 20 to 30% too narrow, by our tests.", "With spin–orbit coupling a gap in r²SCAN+rVV10 is usually too narrow, so it needn't be nearer the real one than the gap without."], "caution": "Some of these results are doubtful; see the notes after them.", "structure": {"cell": {"a": 4.576, "c": 22.528}, "sites": [["Ba", "6c", 0, 0, 0.2526], ["Pt", "3a", 0, 0, 0], ["Se", "3b", 0, 0, 0.5]], "relaxed_in": "r²SCAN+rVV10", "starting_structure": "a calculated one from the Alexandria database"}, "values": {"refractive_index_at_long_wavelengths": 2.72, "electronic_permittivity": 7.41, "refractive_index_at_589_nm": 3.32, "refractive_index_at_589_nm_by_polarisation": {"across c": 3.25, "along c": 3.46}, "birefringence_at_long_wavelengths": 0.05, "birefringence_at_589_nm": 0.208, "abbe_number": null, "onset_of_direct_absorption_at_1_per_μm_eV": 2.14, "onset_above_band_gap_eV": 0.1, "onset_of_direct_absorption_at_10_per_μm_eV": 2.44, "direct_absorption_at_589_nm_per_μm": 0, "efficiency_of_an_ideal_solar_cell_0.5_μm_thick_by_direct_absorption_percent": 18.7}, "ground_state": {"method": "r²SCAN+rVV10", "program": "dft", "energy_above_hull_meV_per_atom": 98, "magnetic_order": "none"}, "notes_on_the_results": {"notes": ["Every transition is moved up by 0.27 eV, which makes the least direct gap 2.12 eV, as in HSE06. The band gap in HSE06 is 2.05 eV, and without phonons nothing is absorbed between the two.", "The transition across r²SCAN+rVV10's least direct gap, at the zone-boundary point k = (0, 0, 1.5), is allowed: its Kane energy 2|p|²/m is 3.64 eV, as a mean over polarisations (0.00 across c and 11 along c).", "The polarisations' onsets lie close together: their spread, from where one reaches 1 per μm to where all do, is 0.03 eV.", "Up to 9 eV, the mean ε₂, smoothed by 0.1 eV, has peaks of 11 at 3.2 eV, 12 at 4.3 eV and 5.4 at 7.1 eV.", "The mean index rises by 0.5092 from 656 to 486 nm, for an Abbe number of 4.6, which doesn't count, since the crystal absorbs at or near those wavelengths.", "Sunlight (AM1.5G) offers 13.5 mA/cm² above the band gap of 2.05 eV, of which a film 500 nm thick on a mirror, with no reflection at its front, absorbs 11.6 by direct transitions. With only the radiative loss of a perfect absorber with that gap, a film's efficiency would be 18.7%.", "Spin–orbit coupling, which is left out, narrows the least direct gap by 0.15 eV, and may move the onsets by as much. The absorption at 589 nm could then be much stronger."]}, "run_times": {"this_property": ["HSE06 single point with band energies (4 atoms, 64 k-points, bands at 2 k-points): 11 s on 16 vCPUs (AMD EPYC).", "r²SCAN+rVV10 single point with independent-particle optics (4 atoms, 108 k-points, 67 bands, k·p interpolation between the k-points): 23 s on 4 vCPUs (AMD EPYC).", "r²SCAN+rVV10 single point with independent-particle optics (4 atoms, 108 k-points, 1 k-point for the optics, 24 empty bands): 13 s on 4 vCPUs (AMD EPYC).", "Together these used 5.3 vCPU-minutes."]}}